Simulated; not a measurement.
{"subject": "Diffusion of P along the Σ5 (001) twist boundary of Mo (bcc)", "series": ["Solutes and the host's own atoms diffusing along the Σ5 (001) twist boundary of Mo (bcc), in which the moving element changes", "Diffusion of P along grain boundaries of Mo (bcc), in which the boundary changes", "Diffusion of P along the Σ5 (001) twist boundary of metals, in which the host changes"], "method": "Plane-wave PAW r²SCAN, at a cutoff of 450 eV, with no spin–orbit coupling, zero-point energy, tunnelling or entropy. The periodic cell has 164 sites and one defect, 10.0 Å from its images. Its size is fixed, as are the atoms at its second boundary, 13.1 Å away. The perfect crystal's cell has 128 sites, and meshes that are about as dense. A learned potential proposed the defect's forms and the hops between them, some of several atoms at once, within about 4.5 Å of the boundary. An optimiser of ours then relaxed on r²SCAN's forces the forms that might be lowest, and the forms and saddles of the lowest routes, aiming at 0.03 eV/Å, on 4 k-points and with a Gaussian smearing of 0.25 eV. Those runs had no spin. It passed by those of the host's hops that the potential, corrected by the case's DFT results, put about 0.3 eV or more under their route's top. Hops in which atoms pass from site to site in a ring round the cell were left out. Each relaxed hop was traced from end to end, in steps that move no atom by more than about 1 Å, so a short one may have no points but its ends and its top. No frequencies were calculated. Each energy is a single point on 22 k-points, with a search for lower electronic states, extrapolated from a smearing of 0.15 eV. There the program solves a few k-points and interpolates to the rest, and the search's trials take a coarser mesh. The other methods are such single points on r²SCAN's deciding structures, on 22 k-points, scaled to their own volume of Mo: PBEsol (300 eV, lengths × 0.9932) and RPBE (300 eV, lengths × 1.008). Lengths, charges and moments are r²SCAN's. A route is a chain of hops that carries P on without end, at least partly along the named direction, and its migration barrier is its highest point over that defect's lowest form. A guest and its vacancy or extra atom travel together, within about half the cell's width, so routes on which they part are left out. Each activation energy counts from the lowest state in its own cell, so where the boundary binds the mover it can have a higher one than the crystal and still carry more. An activation energy adds the cost of forming that defect from the lowest state of P in the same cell, with the host's atoms taken from or given to the perfect crystal.", "known_errors": "In random cases without a gap, a second search, twice as hard and on another potential, changed the easiest direction's value by 0.03 eV on average (2% of the mean value), and by over 0.1 eV in 4 of 32, and the other direction's by 0.02 eV on average (1% of the mean value), and by over 0.1 eV in 3 of 32. In tests, mostly of metals' grain boundaries, a new search in a cell of about twice the area changed the easiest direction's value by 0.15 eV on average (8% of the mean value), and by over 0.1 eV in 7 of 12, and the other direction's by 0.13 eV on average (6% of the mean value), and by over 0.1 eV in 3 of 11. One ordered boundary or interface at 0 K isn't a real one, which is more disordered and has many routes.", "lab_check": "This sort missed its lab check, of activation energies in metals. Differences between guests in one metal were off by 0.41 eV, or 148% of their measured size. Differences between metals' self-diffusion were off by 0.50 eV, or 54% of their measured size. Most guests' measurements are of the triple product, which includes segregation, and were compared with the route's top over the guest in the perfect crystal. The median of three of our higher-energy boundaries stood for a polycrystal. Each was taken in its easiest direction, though a real polycrystal needs the harder ones too.", "clean_boundary": {"method": "r²SCAN", "crystal": "bcc", "sigma": 5, "disorientation_deg": 36.87, "energy_J_m2": 2.285, "excess_volume_A": 0.18, "work_of_separation_J_m2": 4.71, "roomiest_hole_radius_A": 2.09, "roomiest_hole_radius_in_the_bulk_A": 1.76, "repeat_in_coincidence_cells": 1, "found_by": "A search of 1,030 trials on interatomic potentials, ranked by the learned PET-MAD, varied the grains' slide, the boundary's number of atoms and its repeat, at the crystal's composition. r²SCAN relaxed the lowest candidates, and this is the lowest of those that ended soundly, or the simplest that ties with it. Another form lies within 3% of its energy."}, "in_the_perfect_crystal": [{"defect": "P on a site", "searched": {"PET-MAD": {"starts": 5, "forms": 1}, "r²SCAN": {"forms": 1}}, "forms": [{"form": "A", "P": {"neighbours_A": {"Mo": [2.72, 2.72, 2.72, 2.72, 2.72, 2.72, 2.72, 2.72, 3.14, 3.14, 3.14, 3.14, 3.14, 3.14]}, "next_atom_beyond_those_A": 4.45, "Voronoi_volume_A3": 15.5, "from_the_nearest_Mo_site_A": 0.0, "Bader_charge_e": -1.04}, "over_the_lowest_form_eV": {"r²SCAN": 0.0}}], "lowest_form_over_the_lowest_state_of_P_here_eV": {"r²SCAN": 0.0, "PBEsol": 0.0, "RPBE": 0.0}}, {"defect": "P in place of Mo, with one Mo vacancy", "searched": {"PET-MAD": {"starts": 25, "forms": 6, "paths": 16}, "r²SCAN": {"forms": 2, "paths": 2}}, "forms": [{"form": "A", "P": {"neighbours_A": {"Mo": [2.65, 2.65, 2.66, 2.78, 2.78, 2.79, 2.88, 2.99, 2.99, 3.0, 3.25, 3.25, 3.25]}, "next_atom_beyond_those_A": 4.29, "Voronoi_volume_A3": 17.2, "from_the_nearest_Mo_site_A": 0.19, "Bader_charge_e": -0.99}, "emptiest_Mo_site_before_it_was_emptied": {"neighbours_A": {"Mo": [2.73, 2.73, 2.73, 2.73, 2.73, 2.73, 2.73, 2.73, 3.15, 3.15, 3.15, 3.15, 3.15, 3.15]}, "next_atom_beyond_those_A": 4.46, "Voronoi_volume_A3": 15.6}, "nearest_atom_to_that_site_now_A": 2.54, "P_to_that_A": 2.54, "over_the_lowest_form_eV": {"r²SCAN": 0.0}}, {"form": "B", "P": {"neighbours_A": {"Mo": [2.66, 2.66, 2.66, 2.66, 2.76, 2.76, 2.77, 2.77, 3.12, 3.13, 3.13, 3.13, 3.23]}, "next_atom_beyond_those_A": 4.37, "Voronoi_volume_A3": 15.7, "from_the_nearest_Mo_site_A": 0.08, "Bader_charge_e": -1.08}, "emptiest_Mo_site_before_it_was_emptied": {"neighbours_A": {"Mo": [2.73, 2.73, 2.73, 2.73, 2.73, 2.73, 2.73, 2.73, 3.15, 3.15, 3.15, 3.15, 3.15, 3.15]}, "next_atom_beyond_those_A": 4.46, "Voronoi_volume_A3": 15.6}, "nearest_atom_to_that_site_now_A": 2.7, "P_to_that_A": 3.07, "over_the_lowest_form_eV": {"r²SCAN": 0.15}}], "lowest_form_over_the_lowest_state_of_P_here_eV": {"r²SCAN": 2.67, "PBEsol": 2.69, "RPBE": 2.44}, "main_hops": [{"hop": 1, "between_forms": ["A", "A"], "atoms_that_move_A": [["P", 2.36]], "P_at_the_top": {"neighbours_A": {"Mo": [2.58, 2.58, 2.58, 2.58, 2.58, 2.59]}, "next_atom_beyond_those_A": 3.43, "Voronoi_volume_A3": 18.7, "Bader_charge_e": -0.85}, "top_over_its_two_ends_eV": {"r²SCAN": [0.28, 0.28]}, "top_over_the_lowest_form_eV": {"r²SCAN": 0.28}}, {"hop": 2, "between_forms": ["A", "B"], "atoms_that_move_A": [["Mo", 2.67]], "Mo_at_the_top": {"neighbours_A": {"Mo": [2.62, 2.62, 2.72, 2.73, 2.74], "P": [2.62]}, "next_atom_beyond_those_A": 3.14, "Voronoi_volume_A3": 19.2, "Bader_charge_e": 0.23}, "top_over_its_two_ends_eV": {"r²SCAN": [1.37, 1.22]}, "top_over_the_lowest_form_eV": {"r²SCAN": 1.37}}], "lowest_route_in_any_direction": {"hops_in_a_repeat": 5, "repeat_A": 2.74, "highest_hop": 2, "migration_barrier_eV": {"r²SCAN": 1.37, "PBEsol": 1.21, "RPBE": 1.18}}}, {"defect": "P as an interstitial, or on a site beside an interstitial Mo atom", "searched": {"PET-MAD": {"starts": 39, "forms": 2, "paths": 25}, "r²SCAN": {"forms": 1, "paths": 1}}, "forms": [{"form": "A", "P": {"neighbours_A": {"Mo": [2.16, 2.16, 2.31, 2.31, 2.31, 2.31]}, "next_atom_beyond_those_A": 3.55, "Voronoi_volume_A3": 11.5, "from_the_nearest_Mo_site_A": 1.58, "Bader_charge_e": -1.06}, "over_the_lowest_form_eV": {"r²SCAN": 0.0}}], "lowest_form_over_the_lowest_state_of_P_here_eV": {"r²SCAN": 3.84, "PBEsol": 4.06, "RPBE": 3.55}, "main_hops": [{"hop": 1, "between_forms": ["A", "A"], "atoms_that_move_A": [["P", 1.57]], "P_at_the_top": {"neighbours_A": {"Mo": [2.19, 2.2, 2.2, 2.21, 2.74, 2.76, 2.78, 2.81]}, "next_atom_beyond_those_A": 3.65, "Voronoi_volume_A3": 12.1, "Bader_charge_e": -0.94}, "top_over_its_two_ends_eV": {"r²SCAN": [0.38, 0.38]}, "top_over_the_lowest_form_eV": {"r²SCAN": 0.38}}], "lowest_route_in_any_direction": {"hops_in_a_repeat": 2, "repeat_A": 3.15, "highest_hop": 1, "migration_barrier_eV": {"r²SCAN": 0.38, "PBEsol": 0.3, "RPBE": 0.31}}}], "at_the_boundary": [{"defect": "P on a site", "searched": {"PET-OMAD": {"starts": 30, "forms": 14}, "r²SCAN": {"forms": 2}}, "forms": [{"form": "A", "P": {"height_A": 0.6, "neighbours_A": {"Mo": [2.5, 2.52, 2.53, 2.55, 2.58, 2.65, 2.66, 2.78, 2.82, 2.88]}, "next_atom_beyond_those_A": 3.6, "Voronoi_volume_A3": 14.3, "from_the_nearest_Mo_site_A": 0.33, "Bader_charge_e": -1.13}, "over_the_lowest_form_eV": {"r²SCAN": 0.0}}], "lowest_form_over_the_lowest_state_of_P_here_eV": {"r²SCAN": 0.0, "PBEsol": 0.0, "RPBE": 0.0}}, {"defect": "P in place of Mo, with one Mo vacancy", "searched": {"PET-OMAD": {"starts": 292, "forms": 333, "paths": 670}, "r²SCAN": {"forms": 31, "paths": 20, "further_tops_looked_at": 3}}, "forms": [{"form": "A", "P": {"height_A": 0.79, "neighbours_A": {"Mo": [2.46, 2.46, 2.5, 2.5, 2.54, 2.55, 2.61, 2.61, 2.62, 2.62]}, "next_atom_beyond_those_A": 3.96, "Voronoi_volume_A3": 12.3, "from_the_nearest_Mo_site_A": 0.65, "Bader_charge_e": -1.18}, "emptiest_Mo_site_before_it_was_emptied": {"height_A": 0.39, "neighbours_A": {"Mo": [2.52, 2.56, 2.65, 2.67, 2.74, 2.78, 2.9, 2.93, 3.02, 3.02, 3.23, 3.24]}, "next_atom_beyond_those_A": 4.04, "Voronoi_volume_A3": 15.8}, "nearest_atom_to_that_site_now_A": 1.65, "P_to_that_A": 6.59, "host_atoms_well_off_their_sites": 2, "over_the_lowest_form_eV": {"r²SCAN": 0.0}}, {"form": "B", "P": {"height_A": 0.76, "neighbours_A": {"Mo": [2.44, 2.47, 2.5, 2.51, 2.53, 2.59, 2.59, 2.59, 2.61, 2.68]}, "next_atom_beyond_those_A": 3.92, "Voronoi_volume_A3": 12.4, "from_the_nearest_Mo_site_A": 0.62, "Bader_charge_e": -1.22}, "emptiest_Mo_site_before_it_was_emptied": {"height_A": 1.92, "neighbours_A": {"Mo": [2.51, 2.59, 2.69, 2.71, 2.78, 2.8, 2.93, 2.96, 3.05, 3.06, 3.08, 3.17, 3.26]}, "next_atom_beyond_those_A": 4.15, "Voronoi_volume_A3": 15.9}, "nearest_atom_to_that_site_now_A": 1.7, "P_to_that_A": 4.84, "host_atoms_well_off_their_sites": 2, "over_the_lowest_form_eV": {"r²SCAN": 0.05}}, {"form": "C", "P": {"height_A": 0.82, "neighbours_A": {"Mo": [2.43, 2.47, 2.49, 2.51, 2.54, 2.59, 2.59, 2.6, 2.6, 2.67]}, "next_atom_beyond_those_A": 3.92, "Voronoi_volume_A3": 12.4, "from_the_nearest_Mo_site_A": 0.69, "Bader_charge_e": -1.23}, "emptiest_Mo_site_before_it_was_emptied": {"height_A": 1.95, "neighbours_A": {"Mo": [2.66, 2.66, 2.67, 2.67, 2.68, 2.68, 2.78, 2.78, 3.05, 3.07, 3.08, 3.26, 3.26]}, "next_atom_beyond_those_A": 4.14, "Voronoi_volume_A3": 15.3}, "nearest_atom_to_that_site_now_A": 1.53, "P_to_that_A": 5.46, "host_atoms_well_off_their_sites": 5, "over_the_lowest_form_eV": {"r²SCAN": 0.06}}, {"form": "D", "P": {"height_A": 0.62, "neighbours_A": {"Mo": [2.49, 2.5, 2.52, 2.52, 2.54, 2.6, 2.6, 2.72, 2.78, 3.01]}, "next_atom_beyond_those_A": 3.65, "Voronoi_volume_A3": 13.9, "from_the_nearest_Mo_site_A": 0.4, "Bader_charge_e": -1.13}, "emptiest_Mo_site_before_it_was_emptied": {"height_A": 0.39, "neighbours_A": {"Mo": [2.52, 2.56, 2.65, 2.67, 2.74, 2.78, 2.9, 2.93, 3.02, 3.02, 3.23, 3.24]}, "next_atom_beyond_those_A": 4.04, "Voronoi_volume_A3": 15.8}, "nearest_atom_to_that_site_now_A": 2.09, "P_to_that_A": 4.75, "over_the_lowest_form_eV": {"r²SCAN": 0.15}}, {"form": "E", "P": {"height_A": 0.71, "neighbours_A": {"Mo": [2.41, 2.41, 2.47, 2.55, 2.59, 2.6, 2.63, 2.63, 2.73, 3.11]}, "next_atom_beyond_those_A": 3.88, "Voronoi_volume_A3": 13.3, "from_the_nearest_Mo_site_A": 0.6, "Bader_charge_e": -1.15}, "emptiest_Mo_site_before_it_was_emptied": {"height_A": 0.39, "neighbours_A": {"Mo": [2.51, 2.57, 2.65, 2.66, 2.74, 2.78, 2.9, 2.93, 3.02, 3.02, 3.22, 3.24]}, "next_atom_beyond_those_A": 4.04, "Voronoi_volume_A3": 15.8}, "nearest_atom_to_that_site_now_A": 1.61, "P_to_that_A": 4.54, "host_atoms_well_off_their_sites": 2, "over_the_lowest_form_eV": {"r²SCAN": 0.17}}, {"form": "F", "P": {"height_A": 0.61, "neighbours_A": {"Mo": [2.48, 2.51, 2.53, 2.55, 2.55, 2.61, 2.64, 2.78, 2.82]}, "next_atom_beyond_those_A": 3.59, "Voronoi_volume_A3": 15.1, "from_the_nearest_Mo_site_A": 0.31, "Bader_charge_e": -1.12}, "emptiest_Mo_site_before_it_was_emptied": {"height_A": 0.39, "neighbours_A": {"Mo": [2.52, 2.56, 2.65, 2.67, 2.74, 2.78, 2.9, 2.93, 3.02, 3.02, 3.23, 3.24]}, "next_atom_beyond_those_A": 4.04, "Voronoi_volume_A3": 15.8}, "nearest_atom_to_that_site_now_A": 2.24, "P_to_that_A": 2.96, "over_the_lowest_form_eV": {"r²SCAN": 0.25}}], "lowest_form_over_the_lowest_state_of_P_here_eV": {"r²SCAN": 1.15, "PBEsol": 1.3, "RPBE": 1.17}, "main_hops": [{"hop": 1, "between_forms": ["E", "E"], "atoms_that_move_A": [["P", 2.44]], "P_at_the_top": {"height_A": 0.27, "neighbours_A": {"Mo": [2.35, 2.36, 2.45, 2.49, 2.59, 2.7, 2.92]}, "next_atom_beyond_those_A": 3.04, "Voronoi_volume_A3": 14.7, "Bader_charge_e": -1.0}, "top_over_its_two_ends_eV": {"r²SCAN": [0.59, 0.59]}, "top_over_the_lowest_form_eV": {"r²SCAN": 0.76}}, {"hop": 2, "between_forms": ["one that isn't listed", "one that isn't listed"], "atoms_that_move_A": [["Mo", 2.07], ["Mo", 1.56]], "Mo_at_the_top": {"height_A": 0.02, "neighbours_A": {"Mo": [2.4, 2.4, 2.6, 2.64]}, "next_atom_beyond_those_A": 3.01, "Voronoi_volume_A3": 17.9, "Bader_charge_e": -0.07}, "top_over_the_lowest_form_eV": {"r²SCAN": 0.88}}, {"hop": 3, "between_forms": ["one that isn't listed", "one that isn't listed"], "atoms_that_move_A": [["Mo", 1.92], ["Mo", 1.32]], "Mo_at_the_top": {"height_A": 0.07, "neighbours_A": {"Mo": [2.4, 2.44, 2.59, 2.73]}, "next_atom_beyond_those_A": 3.08, "Voronoi_volume_A3": 18.3, "Bader_charge_e": -0.05}, "top_over_the_lowest_form_eV": {"r²SCAN": 0.89}}, {"hop": 4, "between_forms": ["one that isn't listed", "one that isn't listed"], "atoms_that_move_A": [["Mo", 2.25], ["Mo", 1.38]], "Mo_at_the_top": {"height_A": 0.02, "neighbours_A": {"Mo": [2.38, 2.42, 2.62, 2.71, 2.93]}, "next_atom_beyond_those_A": 3.22, "Voronoi_volume_A3": 18.6, "Bader_charge_e": -0.03}, "top_over_the_lowest_form_eV": {"r²SCAN": 0.92}}, {"hop": 5, "between_forms": ["F", "D"], "atoms_that_move_A": [["Mo", 2.31]], "Mo_at_the_top": {"height_A": 0.02, "neighbours_A": {"Mo": [2.38, 2.42, 2.62, 2.71, 2.93]}, "next_atom_beyond_those_A": 3.23, "Voronoi_volume_A3": 18.6, "Bader_charge_e": -0.04}, "top_over_its_two_ends_eV": {"r²SCAN": [0.7, 0.8]}, "top_over_the_lowest_form_eV": {"r²SCAN": 0.94}}], "lowest_route_along_[310]": {"hops_in_a_repeat": 60, "repeat_A": {"[310]": 4.98, "[-130]": 4.98}, "highest_hop": 5, "migration_barrier_eV": {"r²SCAN": 0.94, "PBEsol": 0.93, "RPBE": 0.83}}, "lowest_route_along_[-130]": {"hops_in_a_repeat": 60, "repeat_A": {"[310]": 4.98, "[-130]": 4.98}, "highest_hop": 5, "migration_barrier_eV": {"r²SCAN": 0.94, "PBEsol": 0.93, "RPBE": 0.83}}}, {"defect": "P as an interstitial, or on a site beside an interstitial Mo atom", "searched": {"PET-OMAD": {"starts": 265, "forms": 53, "paths": 135}, "r²SCAN": {"forms": 4, "paths": 6, "further_tops_looked_at": 1}}, "forms": [{"form": "A", "P": {"height_A": 0.38, "neighbours_A": {"Mo": [2.33, 2.33, 2.37, 2.37, 2.42, 2.42, 2.42]}, "next_atom_beyond_those_A": 3.5, "Voronoi_volume_A3": 12.6, "from_the_nearest_Mo_site_A": 1.86, "Bader_charge_e": -1.14}, "over_the_lowest_form_eV": {"r²SCAN": 0.0}}, {"form": "B", "P": {"height_A": 1.14, "neighbours_A": {"Mo": [2.34, 2.34, 2.36, 2.36, 2.43, 2.43, 2.43]}, "next_atom_beyond_those_A": 3.4, "Voronoi_volume_A3": 12.7, "from_the_nearest_Mo_site_A": 2.05, "Bader_charge_e": -1.14}, "over_the_lowest_form_eV": {"r²SCAN": 0.64}}, {"form": "C", "P": {"height_A": 1.14, "neighbours_A": {"Mo": [2.34, 2.34, 2.34, 2.37, 2.43, 2.44, 2.44]}, "next_atom_beyond_those_A": 3.34, "Voronoi_volume_A3": 12.7, "from_the_nearest_Mo_site_A": 2.05, "Bader_charge_e": -1.14}, "over_the_lowest_form_eV": {"r²SCAN": 0.64}}], "lowest_form_over_the_lowest_state_of_P_here_eV": {"r²SCAN": 0.15, "PBEsol": 0.15, "RPBE": 0.03}, "main_hops": [{"hop": 1, "between_forms": ["C", "C"], "atoms_that_move_A": [["P", 4.11]], "P_at_the_top": {"height_A": 0.0, "neighbours_A": {"Mo": [2.25, 2.25, 2.43, 2.43, 2.46, 2.48, 2.48]}, "next_atom_beyond_those_A": 3.5, "Voronoi_volume_A3": 13.1, "Bader_charge_e": -1.16}, "top_over_its_two_ends_eV": {"r²SCAN": [0.78, 0.78]}, "top_over_the_lowest_form_eV": {"r²SCAN": 1.42}}, {"hop": 2, "between_forms": ["C", "B"], "atoms_that_move_A": [["P", 4.24]], "P_at_the_top": {"height_A": 0.01, "neighbours_A": {"Mo": [2.25, 2.26, 2.42, 2.43, 2.46, 2.47, 2.48]}, "next_atom_beyond_those_A": 3.49, "Voronoi_volume_A3": 13.1, "Bader_charge_e": -1.16}, "top_over_its_two_ends_eV": {"r²SCAN": [0.81, 0.81]}, "top_over_the_lowest_form_eV": {"r²SCAN": 1.45}}], "lowest_route_along_[310]": {"hops_in_a_repeat": 3, "repeat_A": {"[310]": 4.98, "[-130]": 4.98}, "highest_hop": 2, "migration_barrier_eV": {"r²SCAN": 1.45, "PBEsol": 1.42, "RPBE": 1.34}}, "lowest_route_along_[-130]": {"hops_in_a_repeat": 3, "repeat_A": {"[310]": 4.98, "[-130]": 4.98}, "highest_hop": 2, "migration_barrier_eV": {"r²SCAN": 1.45, "PBEsol": 1.42, "RPBE": 1.34}}}], "result": {"in the perfect crystal": {"carried_in_r²SCAN_by": "P in place of Mo, with one Mo vacancy", "activation_energy_eV": {"r²SCAN": 4.04, "PBEsol": 3.9, "RPBE": 3.62}}, "along [310]": {"carried_in_r²SCAN_by": "P as an interstitial, or on a site beside an interstitial Mo atom", "activation_energy_eV": {"r²SCAN": 1.6, "PBEsol": 1.57, "RPBE": 1.37}}, "along [-130]": {"carried_in_r²SCAN_by": "P as an interstitial, or on a site beside an interstitial Mo atom", "activation_energy_eV": {"r²SCAN": 1.6, "PBEsol": 1.57, "RPBE": 1.37}}, "segregation_energy_eV_negative_if_bound": {"r²SCAN": -1.78, "PBEsol": -1.51, "RPBE": -1.58}, "easiest_top_over_the_lowest_state_in_the_perfect_crystal_eV": {"r²SCAN": -0.18, "PBEsol": 0.06, "RPBE": -0.21}, "easiest_direction_less_the_perfect_crystal_eV": {"r²SCAN": -2.44, "PBEsol": -2.33, "RPBE": -2.25}, "agreement": "The methods agree on the sign. In r²SCAN, PBEsol and RPBE the activation energy is lower along the boundary. They span 0.19 eV, or 8% of the largest.", "with_the_segregation_energy_counted": {"about": "That difference plus the segregation energy is the change in the activation energy of the flux of P, while it's dilute and in equilibrium with the perfect crystal. A strongly bound one soon fills its sites, and then gains less.", "easiest_direction_less_the_perfect_crystal_eV": {"r²SCAN": -4.22, "PBEsol": -3.84, "RPBE": -3.83}, "agreement": "The methods agree on the sign. In r²SCAN, PBEsol and RPBE that flux has a lower activation energy along the boundary. They span 0.39 eV, or 9% of the largest."}, "log10_rates": {"about": "The common logarithm of (kT/h) exp(−E/kT), per second, with that activation energy as E. The prefactor is assumed, and entropies and correlation are left out, so it may be off by a few powers of ten.", "at_100_C": {"easiest direction": {"r²SCAN": -8.7, "PBEsol": -8.3, "RPBE": -5.6, "spread": 3.1}, "perfect crystal": {"r²SCAN": -41.7, "PBEsol": -39.8, "RPBE": -36.0, "spread": 5.7}}, "at_400_C": {"easiest direction": {"r²SCAN": 1.2, "PBEsol": 1.4, "RPBE": 2.9, "spread": 1.7}, "perfect crystal": {"r²SCAN": -17.1, "PBEsol": -16.1, "RPBE": -14.0, "spread": 3.1}}}}, "structures": {"of": "P as an interstitial, or on a site beside an interstitial Mo atom, at the boundary, relaxed in r²SCAN", "cell_A": [[9.9636, 0.0, 0.0], [0.0, 9.9636, 0.0], [-1.9842, 1.9842, 26.1971]], "boundary_at_z_A": 13.1, "symbols": "Mo Mo Mo Mo Mo Mo Mo Mo Mo Mo Mo Mo Mo Mo Mo Mo Mo Mo Mo Mo Mo Mo Mo Mo Mo Mo Mo Mo Mo Mo Mo Mo Mo Mo Mo Mo Mo Mo Mo Mo Mo Mo Mo Mo Mo Mo Mo Mo Mo Mo Mo Mo Mo Mo Mo Mo Mo Mo Mo Mo Mo Mo Mo Mo Mo Mo Mo Mo Mo Mo Mo Mo Mo Mo Mo Mo Mo Mo Mo Mo Mo Mo Mo Mo Mo Mo Mo Mo Mo Mo Mo Mo Mo Mo Mo Mo Mo Mo Mo Mo Mo Mo Mo Mo Mo Mo Mo Mo Mo Mo Mo Mo Mo Mo Mo Mo Mo Mo Mo Mo Mo Mo Mo Mo Mo Mo Mo Mo Mo Mo Mo Mo Mo Mo Mo Mo Mo Mo Mo Mo Mo Mo Mo Mo Mo Mo Mo Mo Mo Mo Mo Mo Mo Mo Mo Mo Mo Mo Mo Mo Mo Mo Mo Mo P", "lowest_form_A": [[8.54, 0.08, 0.0], [5.4, 1.92, 0.0], [1.43, -0.25, 0.39], [2.55, 2.24, 0.39], [3.64, 0.35, 1.73], [5.33, -3.34, 1.73], [6.58, -0.43, 1.92], [7.37, 2.43, 1.92], [4.48, 3.49, 1.95], [4.99, 2.98, 24.25], [3.92, 5.87, 24.27], [6.05, 0.1, 24.27], [3.14, -1.15, 24.47], [1.84, 2.14, 24.47], [3.74, 1.05, 25.81], [1.25, -0.07, 25.81], [13.52, 5.06, 0.0], [10.38, 6.9, 0.0], [6.41, 4.73, 0.39], [7.53, 7.23, 0.39], [8.62, 5.33, 1.73], [10.31, 1.65, 1.73], [11.56, 4.55, 1.92], [12.35, 7.41, 1.92], [9.46, 8.47, 1.95], [9.97, 7.96, 24.25], [8.91, 10.85, 24.27], [11.03, 5.08, 24.27], [8.13, 3.83, 24.47], [6.83, 7.12, 24.47], [8.72, 6.03, 25.81], [6.23, 4.91, 25.81], [1.5, -0.46, 3.38], [2.48, 2.45, 3.39], [4.48, -1.5, 3.4], [5.46, 1.5, 3.4], [8.49, 0.5, 3.41], [5.48, -3.48, 4.93], [3.49, 0.49, 4.92], [7.47, 2.49, 4.97], [6.48, -0.5, 4.98], [4.49, 3.48, 4.98], [1.49, -0.5, 6.51], [4.49, -1.5, 6.51], [2.49, 2.49, 6.52], [5.48, 1.5, 6.53], [8.47, 0.49, 6.55], [0.49, 1.5, 8.07], [3.48, 0.5, 8.04], [2.5, -2.49, 8.05], [6.48, -0.49, 8.13], [4.49, 3.47, 8.12], [1.46, -0.5, 9.6], [4.52, -1.5, 9.61], [5.48, 1.5, 9.64], [2.48, 2.55, 9.66], [8.45, 0.45, 9.71], [0.48, 1.51, 11.13], [2.61, -2.54, 11.01], [3.38, 0.54, 11.01], [4.66, 3.32, 11.38], [6.25, -0.35, 11.38], [2.43, 2.76, 12.7], [3.56, 5.2, 12.7], [1.05, 0.19, 13.4], [4.93, -2.19, 13.39], [6.7, 2.06, 13.5], [4.22, 0.93, 13.51], [6.13, -0.15, 14.86], [4.83, 3.15, 14.84], [1.95, 1.94, 15.09], [-0.99, 1.1, 15.06], [2.99, -1.0, 15.14], [6.94, 1.98, 16.52], [4.03, 1.0, 16.53], [2.99, 3.98, 16.55], [5.0, -1.99, 16.58], [0.99, -0.0, 16.58], [4.98, 2.98, 18.07], [5.99, -0.01, 18.08], [-0.99, 1.0, 18.11], [2.0, 1.98, 18.13], [2.99, -1.0, 18.14], [6.98, 1.99, 19.66], [2.99, 3.98, 19.67], [3.99, 0.99, 19.67], [4.99, -2.0, 19.68], [1.0, -0.01, 19.69], [4.99, 2.98, 21.21], [5.98, 0.0, 21.22], [3.99, 5.97, 21.23], [1.99, 1.99, 21.27], [3.0, -1.0, 21.28], [6.98, 2.01, 22.79], [3.0, 3.96, 22.8], [0.0, 2.98, 22.8], [3.95, 0.99, 22.81], [1.04, 0.0, 22.81], [6.48, 4.52, 3.39], [7.47, 7.43, 3.39], [9.46, 3.48, 3.4], [10.44, 6.48, 3.4], [13.47, 5.48, 3.41], [10.46, 1.51, 4.93], [8.47, 5.47, 4.93], [12.45, 7.47, 4.96], [11.46, 4.48, 4.97], [9.46, 8.47, 4.99], [6.48, 4.49, 6.52], [9.46, 3.49, 6.53], [7.48, 7.47, 6.54], [10.46, 6.47, 6.53], [13.46, 5.47, 6.53], [5.48, 6.47, 8.07], [8.46, 5.48, 8.09], [7.48, 2.49, 8.09], [11.45, 4.5, 8.12], [9.46, 8.46, 8.13], [6.47, 4.49, 9.65], [9.48, 3.48, 9.66], [10.46, 6.47, 9.64], [7.5, 7.52, 9.7], [13.47, 5.42, 9.66], [5.5, 6.45, 11.13], [7.56, 2.57, 11.16], [8.38, 5.4, 11.16], [9.7, 8.32, 11.37], [11.28, 4.65, 11.38], [7.5, 7.71, 12.65], [8.44, 10.22, 12.65], [6.44, 4.91, 13.08], [9.5, 3.06, 13.08], [11.73, 7.03, 13.51], [9.25, 5.9, 13.5], [11.12, 4.82, 14.83], [9.82, 8.11, 14.86], [6.97, 6.87, 15.06], [4.04, 6.02, 15.08], [7.98, 3.98, 15.05], [11.92, 6.97, 16.52], [9.01, 5.98, 16.52], [7.98, 8.96, 16.55], [9.95, 3.0, 16.54], [6.0, 4.96, 16.54], [9.96, 7.97, 18.07], [10.97, 4.98, 18.07], [3.99, 5.98, 18.12], [6.98, 6.96, 18.12], [7.98, 3.98, 18.12], [11.96, 6.97, 19.66], [7.98, 8.96, 19.67], [8.97, 5.98, 19.67], [9.96, 2.99, 19.67], [5.99, 4.97, 19.68], [9.97, 7.97, 21.21], [10.96, 4.98, 21.22], [8.97, 10.95, 21.23], [6.97, 6.97, 21.27], [7.99, 3.98, 21.27], [11.96, 6.99, 22.79], [7.98, 8.94, 22.8], [4.99, 7.96, 22.8], [8.93, 5.96, 22.81], [6.02, 4.98, 22.81], [2.99, -1.0, 12.72]], "top_of_the_easiest_route_A": [[8.54, 0.08, 0.0], [5.4, 1.92, 0.0], [1.43, -0.25, 0.39], [2.55, 2.24, 0.39], [3.64, 0.35, 1.73], [5.33, -3.34, 1.73], [6.58, -0.43, 1.92], [7.37, 2.43, 1.92], [4.48, 3.49, 1.95], [4.99, 2.98, 24.25], [3.92, 5.87, 24.27], [6.05, 0.1, 24.27], [3.14, -1.15, 24.47], [1.84, 2.14, 24.47], [3.74, 1.05, 25.81], [1.25, -0.07, 25.81], [13.52, 5.06, 0.0], [10.38, 6.9, 0.0], [6.41, 4.73, 0.39], [7.53, 7.23, 0.39], [8.62, 5.33, 1.73], [10.31, 1.65, 1.73], [11.56, 4.55, 1.92], [12.35, 7.41, 1.92], [9.46, 8.47, 1.95], [9.97, 7.96, 24.25], [8.91, 10.85, 24.27], [11.03, 5.08, 24.27], [8.13, 3.83, 24.47], [6.83, 7.12, 24.47], [8.72, 6.03, 25.81], [6.23, 4.91, 25.81], [1.5, -0.46, 3.38], [2.49, 2.45, 3.39], [4.48, -1.5, 3.39], [5.46, 1.49, 3.4], [8.5, 0.49, 3.4], [5.48, -3.49, 4.92], [3.49, 0.48, 4.92], [7.48, 2.48, 4.97], [6.49, -0.51, 4.94], [4.49, 3.48, 4.98], [1.5, -0.51, 6.51], [4.49, -1.52, 6.5], [2.5, 2.48, 6.53], [5.48, 1.48, 6.51], [8.49, 0.48, 6.51], [0.52, 1.49, 8.07], [3.49, 0.48, 8.06], [2.5, -2.52, 8.08], [6.49, -0.51, 7.99], [4.5, 3.46, 8.13], [1.51, -0.51, 9.66], [4.49, -1.54, 9.58], [5.49, 1.49, 9.6], [2.52, 2.51, 9.69], [8.52, 0.45, 9.61], [0.53, 1.48, 11.13], [2.62, -2.44, 11.15], [3.42, 0.43, 11.16], [4.66, 3.32, 11.37], [6.43, -0.49, 10.87], [2.42, 2.76, 12.68], [3.57, 5.23, 12.71], [1.46, -0.1, 13.08], [4.53, -1.94, 13.09], [6.78, 2.12, 13.55], [4.16, 0.99, 13.52], [5.98, -0.04, 15.33], [4.82, 3.17, 14.86], [1.91, 1.91, 15.04], [-0.95, 1.1, 15.02], [2.96, -0.98, 15.08], [6.94, 2.04, 16.58], [3.97, 1.03, 16.59], [2.97, 4.0, 16.54], [4.94, -1.99, 16.61], [0.98, -0.01, 16.53], [4.96, 3.01, 18.08], [5.97, 0.02, 18.21], [-1.0, 1.01, 18.12], [1.97, 2.0, 18.12], [2.96, -0.99, 18.14], [6.97, 2.01, 19.68], [2.98, 4.0, 19.67], [3.97, 1.01, 19.7], [4.96, -1.99, 19.7], [0.99, 0.0, 19.68], [4.98, 3.0, 21.22], [5.97, 0.01, 21.26], [3.98, 5.98, 21.23], [1.98, 2.0, 21.27], [2.99, -1.0, 21.28], [6.98, 2.02, 22.8], [2.99, 3.96, 22.8], [0.0, 2.99, 22.8], [3.94, 0.99, 22.82], [1.03, 0.0, 22.81], [6.48, 4.51, 3.38], [7.47, 7.42, 3.38], [9.47, 3.48, 3.4], [10.44, 6.47, 3.4], [13.47, 5.47, 3.41], [10.47, 1.5, 4.92], [8.48, 5.46, 4.92], [12.46, 7.46, 4.96], [11.47, 4.47, 4.98], [9.48, 8.46, 4.98], [6.48, 4.47, 6.52], [9.48, 3.48, 6.53], [7.49, 7.45, 6.5], [10.48, 6.46, 6.53], [13.46, 5.45, 6.54], [5.49, 6.45, 8.05], [8.48, 5.45, 8.08], [7.49, 2.48, 8.08], [11.47, 4.47, 8.14], [9.49, 8.44, 8.12], [6.47, 4.46, 9.66], [9.5, 3.46, 9.68], [10.48, 6.45, 9.65], [7.51, 7.46, 9.61], [13.46, 5.42, 9.69], [5.49, 6.45, 11.12], [7.58, 2.54, 11.17], [8.39, 5.38, 11.16], [9.66, 8.28, 11.35], [11.3, 4.65, 11.37], [7.47, 7.63, 12.66], [8.61, 10.24, 12.63], [6.35, 4.96, 13.15], [9.58, 3.04, 13.13], [11.71, 7.06, 13.48], [9.23, 5.9, 13.5], [11.12, 4.84, 14.83], [9.81, 8.13, 14.84], [6.91, 6.91, 15.03], [4.04, 6.11, 15.04], [7.96, 4.01, 15.05], [11.9, 6.98, 16.51], [8.99, 6.0, 16.51], [7.97, 8.97, 16.59], [9.94, 3.02, 16.52], [5.97, 5.0, 16.54], [9.95, 7.98, 18.07], [10.96, 4.99, 18.06], [3.97, 5.98, 18.12], [6.96, 6.98, 18.14], [7.97, 4.0, 18.12], [11.94, 6.98, 19.66], [7.97, 8.97, 19.69], [8.96, 5.98, 19.67], [9.96, 3.0, 19.67], [5.97, 4.99, 19.68], [9.96, 7.97, 21.21], [10.95, 4.99, 21.21], [8.96, 10.96, 21.23], [6.96, 6.98, 21.27], [7.98, 3.99, 21.27], [11.95, 6.99, 22.79], [7.98, 8.94, 22.8], [4.98, 7.97, 22.81], [8.93, 5.97, 22.81], [6.02, 4.99, 22.82], [6.28, 9.75, 13.11]]}, "run_times": ["search for forms and paths on the learned potential PET-OMAD, 19 runs (163 to 165 atoms): 2 to 132 s each on 8 vCPUs (AMD EPYC, Intel Xeon).", "search for forms and paths on the learned potential PET-OMAD, 2 runs (163 to 165 atoms): 1,423 to 2,233 s each on 16 vCPUs (AMD EPYC).", "force constants on the learned potential PET-OMAD, from which DFT's optimiser starts, 21 runs (163 to 165 atoms): 23 to 191 s each on 8 vCPUs (AMD EPYC, Intel Xeon).", "r²SCAN relaxations of forms, paths and saddles in the DFT code, 24 runs (163 to 165 atoms): 19 to 210 s each on one H100.", "r²SCAN single point, with a search for lower electronic states, in the DFT code, 24 runs (127 to 165 atoms): 32 to 58 s each on one H100.", "PBEsol stresses of the perfect crystal, for its lattice, in the DFT code (1 atoms): 5 s on 16 vCPUs (AMD EPYC).", "PBEsol single point, with a search for lower electronic states, in the DFT code, 14 runs (127 to 165 atoms): 22 to 31 s each on one H100.", "RPBE stresses of the perfect crystal, for its lattice, in the DFT code (1 atoms): 4 s on 16 vCPUs (AMD EPYC).", "RPBE single point, with a search for lower electronic states, in the DFT code, 13 runs (127 to 165 atoms): 16 to 31 s each on one H100.", "r²SCAN single point, with a search for lower electronic states, in the DFT code (164 atoms): 46 s on one H200.", "RPBE single point, with a search for lower electronic states, in the DFT code (164 atoms): 23 s on one H200.", "search for forms and paths on the learned potential PET-MAD, 8 runs (127 to 129 atoms): 3 to 523 s each on 8 vCPUs (AMD EPYC, Intel Xeon).", "r²SCAN relaxations of forms, paths and saddles in the DFT code, 7 runs (127 to 129 atoms): 489 to 1,175 s each on 8 vCPUs (AMD EPYC 9755).", "r²SCAN single point, with a search for lower electronic states, in the DFT code (128 atoms): 265 s on 16 vCPUs (AMD EPYC).", "PBEsol single point, with a search for lower electronic states, in the DFT code (128 atoms): 143 s on 16 vCPUs (AMD EPYC).", "RPBE single point, with a search for lower electronic states, in the DFT code (128 atoms): 108 s on 16 vCPUs (AMD EPYC)."]}